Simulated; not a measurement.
{"formula": "K2ZrF6", "space_group": "Cmcm", "property": "electric field gradients and quadrupole couplings", "method": {"name": "r²SCAN", "program": "dft", "known_error": "In our tests on 74 crystals, 83 quadrupole couplings of various elements lay typically 10% from the measured ones, and within 25% four times in five, though small ones can be far off."}, "notes": ["The gradients are for atoms at rest. Vzz is the tensor's principal value of largest size. A coupling is the size of eQVzz/h, for the isotope's tabulated quadrupole moment Q (Stone, IAEA, INDC(NDS)-0833, 2021). A site's number counts its element's sites in the structure's order.", "The remaining notes are on the crystal's structure and ground state.", "A measured crystal that otherwise matches it is reported with a distortion to a lower symmetry, which the calculated one lacks.", "The gap of a halide in r²SCAN is typically 25 to 35% too narrow, by our tests."], "caution": "Some of these results are doubtful; see the notes after them.", "values": {"sites": {"K": {"Vzz_1e21_V_per_m2": 0.53, "asymmetry": 0.17, "Vzz_axis": "at 89° to its shortest bond (to F)", "isotope": "39K", "quadrupole_coupling_size_MHz": 0.776, "highest_NQR_line_MHz": 0.39}, "Zr": {"Vzz_1e21_V_per_m2": -8.28, "asymmetry": 0.78, "isotope": "91Zr", "quadrupole_coupling_size_MHz": 35.2, "highest_NQR_line_MHz": 9.67}, "F1": {"Vzz_1e21_V_per_m2": 5.12, "asymmetry": 0.6}, "F2": {"Vzz_1e21_V_per_m2": 5.37, "asymmetry": 0.51}, "F3": {"Vzz_1e21_V_per_m2": -4.62, "asymmetry": 0.83}}}, "structure": {"cell": {"a": 6.569, "b": 11.459, "c": 6.872}, "sites": [["K", "8f", 0, 0.1553, -0.0001], ["Zr", "4c", 0, 0.5521, 0.25], ["F", "8f", 0, 0.3996, 0.0476], ["F", "8g", 0.1905, 0.6995, 0.25], ["F", "8g", 0.2071, 0.9917, 0.25]], "relaxed_in": "r²SCAN", "starting_structure": "a calculated one from the Materials Project"}, "ground_state": {"method": "r²SCAN", "program": "dft", "energy_above_hull_meV_per_atom": 0, "magnetic_order": "none"}, "notes_on_the_results": {"notes": ["Where the asymmetry is near 1, Vzz's sign and axis say little."]}, "run_times": {"this_property": ["r²SCAN single point with electric field gradients (18 atoms, 144 k-points): 18 s on 4 vCPUs (AMD EPYC)."]}}